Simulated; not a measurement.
{"property": "migration barrier of a dopant or an impurity", "host": "AlAs", "host_structure": "zinc-blende", "guest": "N", "defect": "interstitial N", "charge": 0, "unpaired_electrons": 1, "choice_of_charge": "A rough first look in r²SCAN tried the charges +3, +1, 0 and −1, and set aside +3, for which it had no lowest form that held its carriers. This one was taken as the lowest of the rest over part of the gap. It needn't be the stable one at a given Fermi level.", "definition": "The highest point of the lowest path that was found on which the guest can travel without end in at least one direction, counted from the defect's lowest form (a form is a relaxed local minimum), at a fixed charge and spin. As for diffusion in equilibrium, the path needn't pass through that form, though a guest that starts there has to get out of it first. The guest may take a host atom's site while that atom stays beside it (within 3.3 Å for the lowest form, unless the path has a lower one, and about 4.7 Å on the way, or 0.3 Å more in the larger cell). It leaves out the energy to form the defect, and any trapping at others.", "method": "Plane-wave PAW DFT in our DFT code, on the host's r²SCAN lattice, with the supercell fixed and all atoms free. Forms were relaxed from many starts and joined by climbing-image elastic bands, in r²SCAN at 420 eV, in 64 sites with 2×2×2 k-points. The search then went on from its low forms and hops in 216 sites with one mean-value k-point. In all it took 82 relaxations and 48 bands in r²SCAN. r²SCAN's barrier is from single points on the deciding structures, at 520 eV with 2×2×2 k-points. HSE06's adds to each of those the change from r²SCAN to HSE06 in the 64-site cell, where both relaxed the forms and the bands. HSE06 had no search of its own. The number of unpaired electrons was held, and a path on which it changes could be lower. There is no zero-point, thermal, spin–orbit or added dispersion term.", "known_errors": "Against measured barriers of interstitials, r²SCAN missed 13 in covalent semiconductors, mostly silicon, by 0.11 eV on average (at worst 0.75 too low); 5 of H, Li and He in TiO₂, SnO₂ and In₂O₃ by 0.42 eV on average (at worst 1.15 too low); and 10 loosely measured ones, most in nitrides, by 0.43 eV on average (at worst 1.15 too low). HSE06 did about as well. None was of a halogen or in HfO₂, ZrO₂ or Al₂O₃, and a measured barrier can include trapping or be along a harder direction. The search can miss a lower form or path. A second one, with other random starts and twice the effort, moved 3 of 97 barriers by over 0.1 eV. VASP, on the same structures, came within 0.02 eV of 18 r²SCAN barriers of closed-shell defects in hosts with a gap, on average, and 0.11 at worst.", "migration_barrier_eV": {"r2SCAN": 1.71, "HSE06": 1.81}, "r2SCAN_barrier_is_for_travel": "in all three dimensions", "directions": {"about": "These are r²SCAN's as relaxed, and those by extent count from form A. Directions and planes are in the conventional cell, and stand for their equivalents, which together may span more dimensions than one path does. All but the lowest had a lighter search, and so are upper bounds.", "r2SCAN_barriers_by_extent_of_travel_eV": {"in all three dimensions": 1.73}}, "path": {"about": "Structures and energies here are r²SCAN's as relaxed, before the final single points, and energies count from form A. A letter stands for all of a form's copies by symmetry, and a hop may be taken either way. Up to five of the lowest forms are listed, with those on the path. Other atoms than those named may lie well off their sites.", "forms": {"A": {"r2SCAN_energy_eV": 0.0, "is": "N between the sites. Nearest to the guest are 1 As at 1.82 Å and 2 Al at 1.83 Å."}, "B": {"r2SCAN_energy_eV": 2.02, "is": "N between the sites. Nearest to the guest are 1 Al at 1.79 Å and 2 As at 1.88 to 1.91 Å."}}, "hops": [{"hop": 1, "between": ["A", "A"], "largest_moves": "N by 2.5 Å", "r2SCAN_energies_along_it_eV": [0.0, 0.59, 1.05, 1.3, 1.73, 0.53, -0.01], "is_the_highest": true, "its_moments_or_occupations_change_on_the_way": true}, {"hop": 2, "between": ["A", "A"], "largest_moves": "N by 1.6 Å and As by 1.0 Å", "r2SCAN_energies_along_it_eV": [0.0, 0.6, 1.02, 0.81, 0.26, 0.0]}], "a_sequence_of_hops_that_repeats": [1, 2], "at_the_highest_saddle": "Nearest to the guest are 2 Al at 1.81 to 2.01 Å and 1 As at 2.17 Å."}, "r2SCAN_as_relaxed_by_sites_in_the_supercell_eV": {"64": 1.65, "216": 1.73, "64, for the larger cell's form and saddle": 1.65}, "structures": {"about": "The cells are the host's r²SCAN ones. The atoms are those within 4.5 Å of the guest, in Å from it, as r²SCAN relaxed them. The saddle needn't lie beside the lowest form.", "space_group": "F-43m (216)", "conventional_cell_ang": [[5.678, 0.0, 0.0], [0.0, 5.678, 0.0], [0.0, 0.0, 5.678]], "supercell_ang": [[0.0, 0.0, 17.034], [17.034, 0.0, 0.0], [0.0, 17.034, 0.0]], "lowest_form": ["N 0.00 0.00 0.00", "As 1.82 -0.02 0.01", "Al -0.55 1.23 -1.24", "Al -0.55 -1.24 1.23", "As -1.82 2.88 0.03", "As -1.82 -0.04 -2.88", "As -1.82 0.03 2.88", "As -1.82 -2.89 -0.03", "Al 2.76 1.57 1.57", "Al 2.76 -1.58 -1.57", "Al -3.22 1.45 1.45", "Al -3.22 -1.46 -1.45", "As 1.04 2.67 -2.67", "As 1.04 -2.68 2.67", "As 1.09 2.83 2.84", "As 1.09 -2.84 -2.84", "Al -0.33 4.25 1.41", "Al -0.33 1.40 4.26", "Al -0.33 -1.41 -4.26"], "highest_saddle": ["N 0.00 0.00 0.00", "Al -0.42 0.35 1.73", "Al -0.13 -1.70 -1.06", "As 1.04 1.90 -0.11", "As -2.11 -0.84 0.08", "Al 2.58 0.57 -1.47", "As 1.15 -0.79 -2.90", "As 1.10 -0.91 3.10", "Al -3.34 0.65 -1.39", "Al 2.48 -2.25 1.55", "Al -0.42 3.42 -1.39", "As 1.03 -3.57 0.11", "As -1.82 1.99 -2.78", "As -1.79 1.99 2.92", "As 3.88 -0.82 0.09", "Al -0.37 0.60 -4.21", "Al -3.31 -2.31 1.63", "Al 2.42 3.32 1.51"]}, "warnings_in_any_run_including_those_set_aside": {"cutoff_below_recommended": "The cutoff of 420 eV is below the recommended 500 eV.", "changed_spin": "The magnetic moment of an atom or the cell changed by 0.2 Bohr magnetons between two SCF runs.", "lost_moment": "At the first end point and image 6 and the last end point: An atom or the cell lost its initial magnetic moment.", "neb_electronic_states": "The barrier may be based on energies from two different electronic states.", "barrier_in_doubt": "The path is highest at an end point, so it has no barrier, to the accuracy of force_tolerance.", "neb_end_point": "The last end point is at least 1.125 eV higher than another geometry on the same side of the energy maximum, so the barrier from this end point is underestimated."}, "run_times": ["a first look at one charge, with several r²SCAN relaxations side by side, in our DFT code (65 atoms): 1,434 s on 16 vCPUs (AMD EPYC).", "a stretch of the search, which is many r²SCAN relaxations and elastic bands, in our DFT code, 7 runs (65 atoms): 5,453 to 6,885 s each on 16 vCPUs (AMD EPYC).", "r²SCAN single point, in our DFT code, 2 runs (65 atoms): 53 to 63 s each on 16 vCPUs (AMD EPYC).", "a stretch of the search, which is many r²SCAN relaxations and elastic bands, in our DFT code (217 atoms): 5,991 s on 32 vCPUs (AMD EPYC).", "r²SCAN single point, at the higher cutoff and on the finer mesh, in our DFT code, 2 runs (217 atoms): 838 to 877 s each on 16 vCPUs (AMD EPYC).", "relaxations in r²SCAN and then in HSE06, in our DFT code (65 atoms): 438 s on 16 vCPUs (AMD EPYC).", "elastic bands in r²SCAN and then in HSE06, with their ends' relaxations, in our DFT code, 2 runs (65 atoms): 1,205 to 1,933 s each on 32 vCPUs (AMD EPYC).", "HSE06 single point, in our DFT code (65 atoms): 467 s on 16 vCPUs (AMD EPYC)."]}